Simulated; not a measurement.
{"fragment": "cyclo[CH2CH2CH2CH2CH2]", "formula": "C5H10", "face": "C54-TiSi₂(131)", "about": "Part of a network of reactions for the thermal atomic layer deposition of TiSi2 on itself. The slab was cut from the crystal at rev-vdW-DF2's lattice (a = 4.805, b = 8.267, c = 8.541 Å), and is 7.5 Å thick, with its lowest 50% of atoms held and Si and Ti outermost. In rev-vdW-DF2 its surface energy is 10% above that of the lowest face that was tried, (111), at chemical potentials midway between those of the film's equilibria with its two neighbouring solids. In rev-vdW-DF2's tests of this slab with Cl, CO and an adatom, a finer k-mesh than the energies' moved an energy of adsorption by up to 0.01 eV (0.8%), a wider cell (where the site was the same) by 0.008 eV (0.5%), and more held layers by 0.01 eV (0.7%), where the percentages are of those energies' mean size. By rev-vdW-DF2's static energies this ending would take up more Si even at the film's Si-poor limit, so a lone fragment here binds to a face that would probably be partly covered. The film is taken to be this form of the crystal, though it may grow in another, or be amorphous.", "method": "Plane-wave PAW DFT. rev-vdW-DF2 made the structures and vibrations, from starts that learned potentials proposed, and r²SCAN+rVV10, optB88-vdW and RPBE are single points on those structures. optB88-vdW is close kin to rev-vdW-DF2, so their agreement shows little, and RPBE has no dispersion, so it binds large fragments too weakly. A star marks what is adsorbed. Each fragment is alone in its cell on a clean face, where a film that grows is crowded and rough. Energies are electronic, with no zero-point energy unless they say so. The slab is Ti24Si48, with its lowest 36 atoms held, in a cell of 1.11 nm² by 27.5 Å, with a dipole correction. Its k-mesh is 2×2 shifted for structures and 3×3 shifted for energies, which are extrapolated from a Gaussian smearing of 0.2 eV. Each energy had a search for lower electronic states. rev-vdW-DF2's also tested for a magnet, and the other methods have spin only where it found one. Free molecules and solids were relaxed in rev-vdW-DF2 too, in cells and meshes of their own, and each method has one cutoff for them and the slab. Atoms count as bonded within 1.22 times the sum of their covalent radii plus 0.1 Å, and hollows of different stacking aren't told apart. Wavenumbers are with the slab held still, so by the reduced mass the stretch of a bond to one of its atoms is too low, by up to about half where that atom is much the lighter.", "search": "The learned potential PET-MAD relaxed 112 starts, which were made by docking it at random sites. It then tried 96 changes to the lowest. Another learned potential relaxed 144 more starts. DFT relaxed 5 of the proposed structures.", "known_errors": ["Against 9 binding energies of H, O and small molecules on Ru, Rh and Ir, derived from measurements, the mean absolute error was 0.33 eV (29% of the mean size) in rev-vdW-DF2, 0.49 (43%) in r²SCAN+rVV10, 0.33 (29%) in optB88-vdW and 0.29 (25%) in RPBE. In rev-vdW-DF2, all of them were too strong. RPBE's error is mostly that of NH₃ and two alkanes, which it binds too weakly or not at all. In rev-vdW-DF2, 7 differences between them of over 0.2 eV (0.61 on average) were 25% off, and 100% had the right sign. So rev-vdW-DF2 missed our pass mark (0.2 eV and 25%, with differences under 50% off and 85% right in sign). Trends between faces are barely tested. No measured case had a halogen, a precursor or a large ligand, or was on Mo or a compound.", "A random 75 early fragments were searched again, about three times as hard and from another seed. In rev-vdW-DF2 that found a state over 0.1 eV lower (3% of a mean formation energy) in 6 of them, by at most 0.8 eV. The larger ones among them had had about 50 to 65 starts on PET-MAD, where later ones have 112."], "adsorption_energy_eV": {"reaction": "cyclo[CH2CH2CH2CH2CH2](g) → cyclo[CH2CH2CH2CH2CH2]*", "rev-vdW-DF2": -0.79, "r²SCAN+rVV10": -0.85, "optB88-vdW": -0.83, "RPBE": 0.1, "range": "0.95 eV, 148% of their mean size (0.06 eV without RPBE)", "signs": "differ, but only by RPBE's"}, "formation_energy_eV": {"reaction": "5 CH4(g) → cyclo[CH2CH2CH2CH2CH2]* + 5 H2(g)", "rev-vdW-DF2": 2.67, "r²SCAN+rVV10": 3.07, "optB88-vdW": 2.65, "RPBE": 4.21, "range": "1.56 eV, 50% of their mean size (0.42 eV without RPBE)", "signs": "agree"}, "desorption": {"about": "Whole, by detailed balance with an ideal gas, assuming that every collision sticks with no barrier, on 15 sites a nm². It may react sooner. The adsorbate's atoms vibrate harmonically on a rigid slab, with imaginary modes and those under 50 cm⁻¹ raised to that, which understates the entropy of what is loosely bound.", "°C": [200, 300, 400], "rev-vdW-DF2_zero_point_change_on_adsorbing_eV": 0.0, "free_energy_of_adsorption_at_10_Pa_eV": {"rev-vdW-DF2": [0.46, 0.72, 0.97], "r²SCAN+rVV10": [0.4, 0.66, 0.91], "optB88-vdW": [0.42, 0.68, 0.93]}, "log10_rate_constant_per_s": {"rev-vdW-DF2": [8.9, 10.2, 11.2], "r²SCAN+rVV10": [8.3, 9.7, 10.7], "optB88-vdW": [8.5, 9.9, 10.8], "range": [0.6, 0.5, 0.5]}, "unbound_at_this_structure_or_too_weakly_bound_for_a_rate_in": ["RPBE"]}, "in_rev-vdW-DF2": {"bonded": "C to 1 Ti (×2); H to 1 Ti (×2)", "bonds_to_the_slab_Å": {"C1–Ti(s)": [2.65], "H2–Ti(s)": [2.04], "C13–Ti(s)": [2.64], "H15–Ti(s)": [2.03]}, "own_bonds_Å": {"C1–C4": 1.55, "C4–C7": 1.53, "C7–C10": 1.53, "C1–C13": 1.55, "C10–C13": 1.54}, "bader_charge_e": -0.06, "bader_charges_e": {"C1": -0.04, "C4": 0.04, "C7": 0.05, "C10": 0.04, "C13": -0.04}, "work_function_eV": {"clean": 4.38, "with_it": 3.76}, "d_band_centre_of_the_bonded_atoms_when_clean_eV": 0.95, "largest_move_of_a_slab_atom_Å": 0.12, "wavenumbers_cm-1": "46 49 78 89 126 143 249 281 531 593 716 785 846 863 893 899 921 1004 1017 1024 1138 1162 1196 1203 1254 1276 1290 1293 1299 1304 1432 1437 1447 1465 1483 2566 2599 2925 2930 2938 2969 2987 2997 3000 3005", "poses_and_their_eV_above_it_on_the_structures_mesh": [["C to 1 Ti (×2); H to 1 Ti (×2)", 0.0], ["C to 1 Ti; H to 1 Ti (×2)", 0.01], ["C to 1 Ti; H to 1 Ti", 0.01]], "structure_Å": "C1 0.00 0.00 2.59; H2 -0.43 -0.38 1.61; H3 0.58 -0.86 2.96; C4 -1.20 0.35 3.49; H5 -1.53 -0.52 4.09; H6 -2.05 0.66 2.86; C7 -0.72 1.53 4.34; H8 -1.55 2.11 4.77; H9 -0.09 1.18 5.17; C10 0.11 2.34 3.34; H11 0.78 3.08 3.81; H12 -0.55 2.90 2.65; C13 0.89 1.27 2.55; H14 1.86 1.05 3.01; H15 1.19 1.72 1.56; Ti(s) 0.48 0.57 0.04"}, "run_times": ["a search for a fragment's poses with the learned potential PET-MAD (87 atoms): 904 s on 16 vCPUs (AMD EPYC).", "relaxations with a learned potential, and not DFT (87 atoms): 33 s on one shared H100.", "rev-vdW-DF2 relaxation of a slab, 6 runs (72 to 87 atoms): 31 to 355 s each on 16 vCPUs (AMD EPYC, Intel Xeon).", "rev-vdW-DF2 single point on a slab, with a search for lower electronic states, 4 runs (72 to 87 atoms): 82 to 1,055 s each on 16 vCPUs (AMD EPYC, Intel Xeon).", "r²SCAN+rVV10 single point on a slab, with a search for lower electronic states, 2 runs (72 to 87 atoms): 118 to 293 s each on 16 vCPUs (AMD EPYC, Intel Xeon).", "optB88-vdW single point on a slab, with a search for lower electronic states, 2 runs (72 to 87 atoms): 39 to 126 s each on 16 vCPUs (AMD EPYC, Intel Xeon).", "RPBE single point on a slab, with a search for lower electronic states, 2 runs (72 to 87 atoms): 31 to 40 s each on 16 vCPUs (AMD EPYC).", "rev-vdW-DF2 force constants of an adsorbate by finite differences in the DFT code, 3 runs (87 atoms): 357 to 701 s each on 16 vCPUs (AMD EPYC, Intel Xeon)."]}